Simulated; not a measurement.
{"material": "TiPt₃ on 3C-SiC(110)", "family": "contacts to silicon carbide", "design": {"semiconductor": "3C-SiC", "face": "(110)", "contact": "TiPt3"}, "name": "TiPt₃ on 3C-SiC(110)", "semiconductor": "3C-SiC", "semiconductor_face": "(110)", "contact": "TiPt3", "contact_structure": "relaxed from COD 1539263", "contact_space_group": "Pm-3m", "spin": "none, so any magnetic order is left out", "terminating_element": null, "segregated_element": null, "method": "Periodic cells of alternating semiconductor and contact, each with two interfaces and its own orientation of the contact, which takes the strain. The learned potential PET-MAD chose each cell's endings and arrangement. Our DFT code then relaxed all but the semiconductor's middle in r²SCAN (PAW, 480 eV). A barrier joins r²SCAN's Fermi level to the bulk's HSE06 band edges through the electrostatic potential in that middle, with spin–orbit coupling in the valence edge. It and the interface energy are means of the cell's two interfaces. The interface energy is against the bulk semiconductor and the strained contact, whose strain energy is the learned potential's, at the chemical potentials given, which are in the middle of any range that is left free, and against the pure element for any added atoms. That with no reservoir has each cell at the potentials that favour it least, of those that the two crystals allow. A relaxation has settled once its forces are under 0.12 eV/Å and the next step promises under 0.03 eV, or once they are under 0.35 eV/Å and two steps have gained under 0.03 eV.", "check_against_measurements": {"summary": "This method failed its comparison with measurements on such contacts. Against 8 published barriers of cleanly laid or reacted contacts on bare 6H-SiC, it was 0.39 eV off (root mean square), and 0.18 eV too high on average. Seven more, on oxygen-covered 3C-SiC, were 0.71 eV too low. Over all 15, the difference between two contacts was 0.51 eV off, which is worse than the 0.41 eV of predicting none, and had the right sign in only 12 of 23 pairs that differ by 0.2 eV or more. Most compounds, and interface energies, are unchecked. The calculated gaps are 0.11 to 0.14 eV under the measured ones in Hara's thesis (Kyoto University). So these values are this method's, and aren't known to be a real contact's.", "properties": {}}, "notes": ["with one cell, the barrier is that of the arrangement found, and another search could give a different one", "every interface is clean and at 0 K; the search lets the outer 3 to 4 Å of each crystal mix, which for a reactive metal can take up most or all of the contact, as that may be only 11 Å thick", "the search is short and can miss the lowest arrangement, and the barriers have no image lowering or band bending", "the k-mesh is shifted to leave out the zone's centre, so states at a band's very edge aren't sampled; a negative barrier means that the Fermi level lies in the band, and its size is rough", "VASP supplied the band edges' small steps from the k-mesh to the true extrema, and the spin–orbit shift"], "electron_barrier_eV": 0.54, "hole_barrier_eV": 1.68, "hse06_band_gap_eV": 2.22, "interface_energy_J_per_m2": 1.45, "interface_energy_with_no_reservoir_J_per_m2": 2.36, "values_are": "means over the cells", "cells_without_a_result": 0, "barrier_standard_error_eV": 0.27, "barrier_standard_error_is": "from the 0.27 eV by which such a contact's cells usually scatter", "chemical_potentials_against_the_elements_eV": {"Si": -0.36, "C": -0.36, "Ti": -1.84, "Pt": -0.61}, "cells": [{"contact_face": "(110)", "contact_strains_percent": [-3.8, -3.8], "area_angstrom2": 40.2, "formula": "C33Pt28Si39Ti8", "electron_barrier_eV": 0.54, "hole_barrier_eV": 1.68, "interface_energy_J_per_m2": 1.45, "k_mesh": [6, 4, 1], "largest_force_eV_per_angstrom": 0.1, "relaxation_settled": true, "thickest_mixed_layer_angstrom": 0.0, "contact_atoms": 36, "contact_atoms_over_3.6_angstrom_from_the_semiconductors": 21, "structure_from_the_learned_potential": {"lattice_angstrom": [[3.079, 4.354, 0.0], [-6.157, 4.354, 0.0], [1.509, -2.517, 33.189]], "species": ["Pt", "Pt", "Pt", "Pt", "Ti", "Pt", "Ti", "Pt", "Pt", "Pt", "Pt", "Pt", "Si", "Si", "Si", "Si", "C", "Si", "Si", "C", "C", "C", "Si", "C", "C", "Si", "Si", "Si", "C", "Si", "C", "Si", "C", "Si", "C", "Si", "C", "Si", "C", "Si", "C", "Si", "C", "Si", "C", "Si", "C", "Si", "C", "Si", "C", "Si", "C", "Si", "C", "Si", "C", "Si", "C", "Si", "C", "Si", "C", "Si", "C", "Si", "C", "Si", "C", "Si", "C", "Si", "C", "Si", "C", "C", "C", "Si", "Si", "Si", "C", "Si", "Si", "Si", "Pt", "Pt", "Pt", "Pt", "Pt", "Ti", "Ti", "Pt", "Pt", "Pt", "Pt", "Pt", "Pt", "Pt", "Ti", "Ti", "Pt", "Pt", "Pt", "Pt", "Pt", "Pt", "Ti", "Ti"], "cartesian_positions_angstrom": [[-2.042, 3.447, -14.527], [-3.552, 7.828, -14.524], [-5.14, 5.672, -14.468], [-0.432, 5.563, -14.362], [-1.194, 1.34, -13.219], [-2.864, 5.665, -13.132], [-4.319, 3.389, -12.984], [0.905, 3.337, -12.44], [-1.736, 3.566, -11.845], [-1.679, 6.162, -10.736], [-4.527, 5.633, -10.722], [-1.415, 1.073, -10.62], [-0.116, 4.106, -10.199], [-3.309, 3.719, -10.187], [-2.938, 8.184, -10.145], [1.525, 2.18, -8.507], [-0.023, 3.28, -8.49], [-1.522, 2.15, -8.48], [-1.535, 6.542, -8.397], [-3.058, 3.241, -8.404], [-3.078, 7.596, -8.372], [-4.626, 5.444, -6.953], [0.008, 4.351, -6.943], [-1.539, 1.083, -6.925], [-1.532, 5.419, -6.916], [-3.079, 4.366, -6.928], [-0.006, 0.012, -6.909], [-1.538, 6.532, -5.379], [-3.082, 3.27, -5.392], [-4.616, 6.532, -5.394], [-3.076, 7.619, -5.382], [-1.542, 2.18, -5.388], [0.002, 3.264, -5.4], [-3.079, 4.354, -3.848], [-1.539, 5.442, -3.848], [-6.157, 4.354, -3.848], [-4.618, 5.442, -3.848], [0.0, 4.354, -3.848], [-1.539, 1.088, -3.848], [-1.539, 6.531, -2.309], [-3.079, 3.265, -2.309], [-4.618, 6.531, -2.309], [-3.079, 7.619, -2.309], [-1.539, 2.177, -2.309], [0.0, 3.265, -2.309], [-3.079, 4.354, -0.77], [-1.539, 5.442, -0.77], [-6.157, 4.354, -0.77], [-4.618, 5.442, -0.77], [0.0, 4.354, -0.77], [-1.539, 1.088, -0.77], [-1.539, 6.531, 0.77], [-3.079, 3.265, 0.77], [-4.618, 6.531, 0.77], [-3.079, 7.619, 0.77], [-1.539, 2.177, 0.77], [0.0, 3.265, 0.77], [-3.079, 4.354, 2.309], [-1.539, 5.442, 2.309], [-6.157, 4.354, 2.309], [-4.618, 5.442, 2.309], [0.0, 4.354, 2.309], [-1.539, 1.088, 2.309], [-1.539, 6.531, 3.848], [-3.079, 3.265, 3.848], [-4.618, 6.531, 3.848], [-3.079, 7.619, 3.848], [-1.539, 2.177, 3.848], [0.0, 3.265, 3.848], [-3.083, 4.347, 5.351], [-1.54, 5.424, 5.412], [-6.164, 4.358, 5.423], [-4.619, 5.434, 5.359], [0.012, 4.356, 5.379], [-1.542, 1.101, 5.428], [-3.121, 3.276, 6.867], [0.042, 3.241, 6.886], [-4.565, 6.471, 6.931], [-1.542, 6.502, 6.979], [-1.542, 2.215, 6.999], [-3.064, 7.606, 6.972], [-3.566, 4.579, 8.168], [0.003, 4.207, 8.464], [-2.916, 8.296, 8.775], [-1.336, 1.315, 9.17], [-1.732, 5.528, 9.22], [-3.395, 3.302, 10.098], [0.855, 2.95, 10.176], [-2.813, 7.437, 11.116], [-4.308, 5.243, 11.448], [-1.295, 3.174, 11.482], [0.209, 5.316, 11.515], [-0.447, 0.944, 12.776], [-2.125, 5.312, 12.897], [1.106, 3.124, 12.914], [-3.672, 3.116, 12.945], [-4.387, 5.29, 14.368], [-1.282, 3.102, 14.306], [-2.847, 7.496, 14.353], [0.277, 5.275, 14.285], [-3.582, 3.11, 15.801], [-0.533, 0.957, 15.816], [-2.048, 5.291, 15.778], [1.007, 3.127, 15.785], [-2.847, 7.465, 17.224], [0.245, 5.278, 17.25], [-4.363, 5.283, 17.261], [-1.276, 3.135, 17.249]]}, "structure_relaxed_in_r2scan": {"lattice_angstrom": [[3.079, 4.354, 0.0], [-6.157, 4.354, 0.0], [1.502, -2.52, 33.221]], "species": ["Pt", "Pt", "Pt", "Pt", "Ti", "Pt", "Ti", "Pt", "Pt", "Pt", "Pt", "Pt", "Si", "Si", "Si", "Si", "C", "Si", "Si", "C", "C", "C", "Si", "C", "C", "Si", "Si", "Si", "C", "Si", "C", "Si", "C", "Si", "C", "Si", "C", "Si", "C", "Si", "C", "Si", "C", "Si", "C", "Si", "C", "Si", "C", "Si", "C", "Si", "C", "Si", "C", "Si", "C", "Si", "C", "Si", "C", "Si", "C", "Si", "C", "Si", "C", "Si", "C", "Si", "C", "Si", "C", "Si", "C", "C", "C", "Si", "Si", "Si", "C", "Si", "Si", "Si", "Pt", "Pt", "Pt", "Pt", "Pt", "Ti", "Ti", "Pt", "Pt", "Pt", "Pt", "Pt", "Pt", "Pt", "Ti", "Ti", "Pt", "Pt", "Pt", "Pt", "Pt", "Pt", "Ti", "Ti"], "cartesian_positions_angstrom": [[-2.013, 3.461, -14.537], [-3.597, 7.824, -14.538], [-5.17, 5.664, -14.413], [-0.429, 5.586, -14.387], [-1.227, 1.334, -13.21], [-2.85, 5.68, -13.128], [-4.31, 3.406, -13.085], [0.921, 3.346, -12.404], [-1.715, 3.56, -11.84], [-1.638, 6.175, -10.738], [-4.51, 5.657, -10.72], [-1.458, 1.068, -10.617], [-0.139, 4.09, -10.166], [-3.307, 3.733, -10.19], [-2.918, 8.221, -10.129], [1.532, 2.175, -8.495], [-0.023, 3.257, -8.474], [-1.534, 2.144, -8.469], [-1.527, 6.548, -8.403], [-3.056, 3.248, -8.402], [-3.079, 7.592, -8.375], [-4.625, 5.438, -6.948], [0.005, 4.345, -6.935], [-1.543, 1.078, -6.916], [-1.529, 5.422, -6.918], [-3.073, 4.364, -6.926], [-0.01, 0.01, -6.903], [-1.536, 6.535, -5.384], [-3.08, 3.27, -5.387], [-4.619, 6.531, -5.395], [-3.078, 7.615, -5.379], [-1.543, 2.18, -5.389], [0.001, 3.26, -5.392], [-3.079, 4.354, -3.848], [-1.539, 5.442, -3.848], [-6.157, 4.354, -3.848], [-4.618, 5.442, -3.848], [0.0, 4.354, -3.848], [-1.539, 1.088, -3.848], [-1.539, 6.531, -2.309], [-3.079, 3.265, -2.309], [-4.618, 6.531, -2.309], [-3.079, 7.619, -2.309], [-1.539, 2.177, -2.309], [0.0, 3.265, -2.309], [-3.079, 4.354, -0.77], [-1.539, 5.442, -0.77], [-6.157, 4.354, -0.77], [-4.618, 5.442, -0.77], [0.0, 4.354, -0.77], [-1.539, 1.088, -0.77], [-1.539, 6.531, 0.77], [-3.079, 3.265, 0.77], [-4.618, 6.531, 0.77], [-3.079, 7.619, 0.77], [-1.539, 2.177, 0.77], [0.0, 3.265, 0.77], [-3.079, 4.354, 2.309], [-1.539, 5.442, 2.309], [-6.157, 4.354, 2.309], [-4.618, 5.442, 2.309], [0.0, 4.354, 2.309], [-1.539, 1.088, 2.309], [-1.539, 6.531, 3.848], [-3.079, 3.265, 3.848], [-4.618, 6.531, 3.848], [-3.079, 7.619, 3.848], [-1.539, 2.177, 3.848], [0.0, 3.265, 3.848], [-3.08, 4.341, 5.346], [-1.54, 5.42, 5.409], [-6.159, 4.361, 5.424], [-4.612, 5.436, 5.358], [0.018, 4.356, 5.377], [-1.537, 1.104, 5.42], [-3.12, 3.269, 6.86], [0.05, 3.243, 6.892], [-4.559, 6.474, 6.925], [-1.537, 6.492, 6.98], [-1.534, 2.221, 6.974], [-3.056, 7.611, 6.99], [-3.534, 4.562, 8.171], [0.027, 4.216, 8.479], [-2.97, 8.328, 8.792], [-1.348, 1.387, 9.165], [-1.729, 5.518, 9.228], [-3.44, 3.302, 10.112], [0.801, 2.946, 10.214], [-2.852, 7.468, 11.102], [-4.323, 5.271, 11.444], [-1.334, 3.157, 11.514], [0.2, 5.324, 11.522], [-0.449, 0.933, 12.796], [-2.151, 5.337, 12.889], [1.085, 3.125, 12.954], [-3.702, 3.148, 12.949], [-4.396, 5.293, 14.414], [-1.302, 3.112, 14.307], [-2.852, 7.494, 14.392], [0.248, 5.309, 14.26], [-3.576, 3.108, 15.833], [-0.559, 0.976, 15.831], [-2.039, 5.286, 15.801], [0.982, 3.148, 15.801], [-2.849, 7.472, 17.234], [0.236, 5.293, 17.298], [-4.376, 5.297, 17.228], [-1.294, 3.14, 17.307]]}}], "notes_on_the_results": {"notes": ["the search could add or remove atoms at the chemical potentials given, as if from a reservoir, and the interface energy includes what that gained; had the two crystals been their only source, with pure elements left over, the same cells would give 2.36 J/m², or less if those elements reacted in turn"]}, "run_times": ["structure search with the learned potential PET-MAD (108 atoms): 392 s on 16 vCPUs (AMD EPYC).", "r²SCAN relaxation in our DFT code (108 atoms): 81 s on 16 vCPUs (AMD EPYC).", "r²SCAN single point in our DFT code (108 atoms): 364 s on 16 vCPUs (Intel Xeon)."]}